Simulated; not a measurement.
{"formula": "BaSrO2", "space_group": "P4/mmm", "property": "electric field gradients and quadrupole couplings", "method": {"name": "r²SCAN", "program": "dft", "known_error": "In our tests on 74 crystals, 83 quadrupole couplings of various elements lay typically 10% from the measured ones, and within 25% four times in five, though small ones can be far off."}, "notes": ["The gradients are for atoms at rest. Vzz is the tensor's principal value of largest size. A coupling is the size of eQVzz/h, for the isotope's tabulated quadrupole moment Q (Stone, IAEA, INDC(NDS)-0833, 2021). A site's number counts its element's sites in the structure's order.", "The remaining notes are on the crystal's structure and ground state.", "The gap in r²SCAN is typically 20 to 30% too narrow, by our tests."], "caution": "The crystal's structure or ground state is in some doubt; see the notes after the results.", "values": {"sites": {"Ba": {"Vzz_1e21_V_per_m2": 0.089, "asymmetry": 0.0, "isotope": "137Ba", "quadrupole_coupling_size_MHz": 0.508, "highest_NQR_line_MHz": 0.254}, "Sr": {"Vzz_1e21_V_per_m2": -0.171, "asymmetry": 0.0, "isotope": "87Sr", "quadrupole_coupling_size_MHz": 1.26, "highest_NQR_line_MHz": 0.21}, "O1": {"Vzz_1e21_V_per_m2": -3.2, "asymmetry": 0.0, "Vzz_axis": "along c (towards a neighbouring Ba)", "isotope": "17O", "quadrupole_coupling_size_MHz": 1.98, "highest_NQR_line_MHz": 0.594}, "O2": {"Vzz_1e21_V_per_m2": 3.18, "asymmetry": 0.0, "Vzz_axis": "along c (towards a neighbouring Sr)", "isotope": "17O", "quadrupole_coupling_size_MHz": 1.97, "highest_NQR_line_MHz": 0.591}}}, "structure": {"cell": {"a": 3.8, "c": 5.368}, "sites": [["Ba", "1a", 0, 0, 0], ["Sr", "1d", 0.5, 0.5, 0.5], ["O", "1b", 0, 0, 0.5], ["O", "1c", 0.5, 0.5, 0]], "relaxed_in": "r²SCAN", "starting_structure": "a calculated one from the Materials Project"}, "ground_state": {"method": "r²SCAN", "program": "dft", "energy_above_hull_meV_per_atom": 52, "magnetic_order": "none"}, "notes_on_the_results": {"notes": ["By Löwdin's projections, O1's p orbital along the axis of Vzz holds 1.69 electrons, and the two across it 1.66 each on average; O2's p orbital along the axis of Vzz holds 1.64 electrons, and the two across it 1.68 each on average. These counts move charge from anions to cations, so they compare only between sites with like neighbours, and to about 0.03 electron. In our tests an imbalance of under 0.2 electron followed the gradient poorly.", "The remaining notes are on the crystal's structure and ground state.", "Another structure of this formula, one from the Materials Project in space group R-3m, lies 29 meV per atom below the crystal."]}, "run_times": {"this_property": ["r²SCAN single point with electric field gradients (4 atoms, 490 k-points): 5 s on 4 vCPUs (AMD EPYC).", "r²SCAN single point (4 atoms, 490 k-points): 4 s on 4 vCPUs (AMD EPYC).", "Together these used 36 vCPU-seconds."]}}